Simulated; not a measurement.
{"formula": "KSn4(PO4)3", "space_group": "R3c", "property": "refractive index and optical absorption", "method": {"name": "r²SCAN by independent particles, moved to HSE06's gap, without excitons, local fields, phonons or spin–orbit coupling", "program": "dft", "known_error": "In our tests on 54 crystals with direct gaps over 1.2 eV, it missed the refractive index measured below the gap by 3% on average, while Abbe numbers were about a quarter too high, and absorption near the edge was often only half the measured."}, "notes": ["The remaining notes are on the crystal's structure and ground state.", "The gap in r²SCAN is typically 20 to 30% too narrow, by our tests."], "structure": {"cell": {"a": 9.829, "c": 24.57}, "sites": [["K", "6a", 0, 0, -0.0007], ["Sn", "6a", 0, 0, 0.1492], ["Sn", "18b", 0.1593, 0.409, 0.453], ["P", "18b", 0.005, 0.4703, 0.2494], ["O", "18b", 0.0114, 0.4681, 0.6932], ["O", "18b", 0.0381, 0.2504, 0.9137], ["O", "18b", 0.1119, 0.3712, 0.1266], ["O", "18b", 0.1673, 0.4907, 0.2634]], "relaxed_in": "r²SCAN", "starting_structure": "a measured one from the Crystallography Open Database"}, "values": {"refractive_index_at_long_wavelengths": 1.82, "electronic_permittivity": 3.3, "refractive_index_at_589_nm": 1.87, "refractive_index_at_589_nm_by_polarisation": {"across c": 1.87, "along c": 1.86}, "birefringence_at_long_wavelengths": 0.004, "birefringence_at_589_nm": 0.005, "abbe_number": 23, "onset_of_direct_absorption_at_1_per_μm_eV": 4.83, "onset_above_band_gap_eV": 0.03, "onset_of_direct_absorption_at_10_per_μm_eV": 4.97, "direct_absorption_at_589_nm_per_μm": 0, "efficiency_of_an_ideal_solar_cell_0.5_μm_thick_by_direct_absorption_percent": 0.0}, "ground_state": {"method": "r²SCAN", "program": "dft", "energy_above_hull_meV_per_atom": 0, "magnetic_order": "none"}, "notes_on_the_results": {"notes": ["Every transition is moved up by 0.66 eV, which makes the least direct gap 4.80 eV, as in HSE06. That is also its band gap.", "The transition across r²SCAN's least direct gap, at Γ, is weak: its Kane energy 2|p|²/m is 0.51 eV, as a mean over polarisations (0.74 across c and 0.06 along c). Several states lie at each end, and the Kane energy is summed over those at one end. The first transition at that point whose mean Kane energy is 1 eV or more lies 0.13 eV higher.", "The polarisations' onsets lie close together: their spread, from where one reaches 1 per μm to where all do, is 0.07 eV.", "Up to 12 eV, the mean ε₂, smoothed by 0.1 eV, has 5 peaks, of which the lowest in energy and the most prominent are 6.0 at 5.5 eV, 3.1 at 6.5 eV, 2.5 at 7.4 eV and 2.3 at 8.2 eV.", "The onsets share the error of HSE06's gap. In our tests on crystals other than halides to which it gave 4 to 6 eV, HSE06 missed 14 measured band gaps by 0.4 eV on average, nearly always too narrow, and 28 edges of absorption by as much, either way."]}, "run_times": {"this_property": ["HSE06 single point (40 atoms, 2×2×2 k-mesh): 25 s on 16 vCPUs (AMD EPYC).", "r²SCAN single point with independent-particle optics (40 atoms, 3×3×3 k-mesh, 289 bands, k·p interpolation between the k-points): 2.5 min on 4 vCPUs (AMD EPYC).", "r²SCAN single point with independent-particle optics (40 atoms, 3×3×3 k-mesh, 1 k-point for the optics, 75 empty bands): 72 s on 4 vCPUs (AMD EPYC).", "Together these used 22 vCPU-minutes."]}}